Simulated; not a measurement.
{"formula": "SrZnAs0.233Sb0.767F", "space_group": "P4/nmm", "property": "random alloy", "of": {"alloy": "SrZnAs1-xSbxF", "x": 0.767}, "method": {"name": "r²SCAN on a special quasirandom cell of 120 atoms, at 0 K and without the entropy of mixing; the gap is HSE06's without spin–orbit coupling, self-consistent on one k-point, plus what a dense mesh adds in the end members, and with degenerate band edges averaged", "program": "The DFT code, and icet 4.0 for the arrangement", "known_error": "In our tests on 27 semiconductors to which it gave under 1 eV, HSE06 missed the measured gap by 0.2 eV on average; in 15 alloys, mostly of tetrahedral semiconductors, its bowing was 0.2 eV off on average."}, "notes": ["The distances are means over each shared site's 4 nearest atoms."], "caution": "Some of these results are doubtful; see the notes after them.", "values": {"band_gap_eV": 0.76, "band_gap_with_spin_orbit_eV": null, "gap_type": "direct", "valence_top_at": "Γ", "conduction_bottom_at": "Γ", "bowing_at_this_x_eV": 0.1, "end_members_gaps_in_this_structure_eV": {"SrZnAsF": 1.51, "SrZnSbF": 0.56}, "mixing_energy_meV_per_atom": 5.1, "interaction_parameter_eV_per_shared_site": 0.114, "formation_energy_eV_per_atom": -2.006, "density_g_per_cm3": 5.53, "volume_Å3_per_atom": 21.23, "volume_above_vegards_law_percent": 0.2, "mean_nearest_neighbour_distances_Å": {"Zn–As": 2.57, "Zn–Sb": 2.72}}, "structure": {"origin_choice": 2, "cell": {"a": 4.254, "c": 9.387}, "sites": [["Sr", "2c", 0.25, 0.25, 0.3586], ["Zn", "2a", 0.75, 0.25, 0], [{"As": 0.233, "Sb": 0.767}, "2c", 0.25, 0.25, 0.8252], ["F", "2b", 0.75, 0.25, 0.5]], "relaxed_in": "r²SCAN", "starting_structure": "one between the relaxed SrZnAsF and SrZnSbF, both begun in the structure of SrZnAsF, which is a calculated one from the Materials Project"}, "ground_state": {"method": "r²SCAN", "program": "dft", "energy_above_hull_meV_per_atom": 5}, "notes_on_the_results": {"notes": ["The gap with spin–orbit coupling has no value, since the coupling may have inverted r²SCAN's bands, whose gap is 0.37 eV without it. Taken as it stands, the coupling's change of −0.17 eV would give 0.59 eV.", "The structure is the supercell's average, in SrZnAsF's symmetry, and the atoms lie up to 0.18 Å from its sites. A learned potential took the relaxation's first steps, and DFT finished it.", "The formation energy is relative to fcc Sr (ferromagnetic in r²SCAN, unlike the real metal; the moments lower that metal by about 8 meV per Sr atom), hcp Zn, rhombohedral Sb, black As (not its usual form) and F₂ molecules."]}, "run_times": {"this_property": ["r²SCAN single point, 2 runs (8 atoms): 9 s (64 k-points, spin-polarised) and 9 s (256 k-points) on 4 vCPUs (AMD EPYC).", "r²SCAN relaxation (8 atoms, 64 k-points, 6 steps): 11 s on 4 vCPUs (AMD EPYC).", "r²SCAN single point with band energies, 2 runs (8 atoms, 64 k-points): 7 s (bands at 3 k-points) and 15 s (bands at 63 k-points) on 4 vCPUs (AMD EPYC).", "The learned potential PET-MAD, first guess at the structure, which DFT may not use (8 atoms): 11 s on 4 vCPUs (AMD EPYC).", "r²SCAN single point, 7 runs (8 atoms): from 6 s (64 k-points, light settings) to 15 s (120 k-points) on 4 vCPUs (AMD EPYC), summing to 73 s.", "r²SCAN relaxation (8 atoms, 100 k-points, 5 steps): 16 s on 4 vCPUs (AMD EPYC).", "r²SCAN relaxation (120 atoms, 2×2×2 k-mesh, 5 steps): 3.2 min on 16 vCPUs (AMD EPYC).", "r²SCAN single point with band energies, 5 runs (8 atoms): from 7 s (15 k-points, bands at 1 k-point) to 18 s (128 k-points, bands at 91 k-points) on 4 vCPUs (AMD EPYC), summing to 51 s.", "r²SCAN single point with band energies (120 atoms, 1 k-point, bands at 1 k-point): 36 s on 16 vCPUs (AMD EPYC).", "The learned potential PET-MAD, relaxations of the shaken end members, with the choice of their supercell (120 atoms): 62 s on 4 vCPUs (AMD EPYC).", "HSE06 single point with band energies, 4 runs (8 atoms, bands at 1 k-point): from 13 s (15 k-points) to 17 s (147 k-points) on 16 vCPUs (AMD EPYC), summing to 60 s.", "icet and the learned potential PET-MAD, search for a special quasirandom structure, and its relaxation to start DFT from (120 atoms): 64 s on 4 vCPUs (AMD EPYC).", "r²SCAN+SOC single point with band energies, 2 runs (8 atoms, 15 k-points, bands at 1 k-point): 14 s each on 4 vCPUs (AMD EPYC).", "r²SCAN+SOC single point with band energies (120 atoms, 1 k-point, bands at 1 k-point): 2.2 min on 16 vCPUs (AMD EPYC).", "HSE06 single point with unfolded bands (120 atoms, 1 k-point, bands at 1 k-point): 41 min on 32 vCPUs (AMD EPYC).", "Together these used 24 vCPU-hours.", "Its runs, timed or not, include those on its pure end members."]}}